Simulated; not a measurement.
{"formula": "CaLa2InN", "space_group": "P4/mmm", "property": "plasma frequency and Fermi velocity", "method": {"name": "r²SCAN+rVV10", "program": "The DFT code and BoltzTraP2 26.3.1", "known_error": "In our tests on 28 metals, its plasma frequencies missed the measured ones by 13% in the median and were mostly too high, most of all in the magnets Fe and FeSn, at 1.7 and 2.6 times the measured."}, "notes": ["BoltzTraP2 interpolated the bands from 990 irreducible k-points. The sums over the Fermi surface are at 300 K, without spin–orbit coupling. The plasma frequency is Drude's, unscreened. All electrons are taken to have one mean free path λ, which isn't calculated. Correlations that make electrons heavier are left out."], "structure": {"cell": {"a": 5.11, "c": 4.942}, "sites": [["Ca", "1a", 0, 0, 0], ["La", "2e", 0, 0.5, 0.5], ["In", "1c", 0.5, 0.5, 0], ["N", "1b", 0, 0, 0.5]], "relaxed_in": "r²SCAN+rVV10", "starting_structure": "a calculated one from the Alexandria database"}, "values": {"plasma_frequency_eV": 1.81, "rms_fermi_velocity_1e5_m_per_s": 3.41, "resistivity_times_mean_free_path_1e-16_ohm_m2": 54.1, "lowest_plasma_frequency_eV": 1.73, "highest_plasma_frequency_eV": 1.85, "resistivity_times_mean_free_path_along_best_axis_1e-16_ohm_m2": 52.0, "resistivity_times_mean_free_path_along_worst_axis_1e-16_ohm_m2": 58.9}, "ground_state": {"method": "r²SCAN+rVV10", "program": "dft", "energy_above_hull_meV_per_atom": 0, "magnetic_order": "none"}, "notes_on_the_results": {"notes": ["The plasma frequency is 1.85 eV in the ab plane and 1.73 along c, with a root mean square of 1.81. On their own k-mesh, these sums have 0.28 states per eV and atom at the Fermi level.", "The resistivity times λ is 52.0 × 10⁻¹⁶ Ω m² in the ab plane and 58.9 along c, with a harmonic mean of 54.1."]}, "run_times": {"this_property": ["r²SCAN+rVV10 single point with band energies, 2 runs (5 atoms, 320 k-points): 13 s (bands at 70 k-points) and 13 s (bands at 164 k-points) on 4 vCPUs (AMD EPYC).", "r²SCAN+rVV10 single point with band energies, 5 runs (5 atoms, 320 k-points): from 8 s (bands at 385 k-points) to 14 s (bands at 990 k-points) on 16 vCPUs (AMD EPYC), summing to 49 s.", "BoltzTraP2, band interpolation and Boltzmann transport, 4 runs (5 atoms, 5 bands): from 3 s (70 irreducible k-points) to 7 s (990 irreducible k-points) on 4 vCPUs (Intel Xeon), summing to 16 s.", "Together these used 16 vCPU-minutes."]}}